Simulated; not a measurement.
{"formula": "C14H13AgN2O10", "space_group": "P-1", "property": "effective masses", "method": {"name": "r²SCAN+rVV10 without spin–orbit coupling or phonons, as the bare bands' conductivity masses, averaged over each edge's carriers at 300 K", "program": "The DFT code and BoltzTraP2 26.3.1"}, "notes": ["A carrier's mass is the harmonic mean over directions.", "The distance to the next band is the least at one k-point, among the states within 0.1 eV of the edge.", "A density-of-states mass gives the effective density of states at 300 K, and can lie under the conductivity mass where a band isn't parabolic.", "Values are capped at 50 mₑ. A heavier mass is only rough, and the interpolation's noise can make it far too light.", "Coordinates of k are in the reciprocal axes of the conventional cell.", "The remaining notes are on the crystal's structure and ground state.", "r²SCAN+rVV10 puts Cu's and Ag's filled d levels too high, so such a compound's gap is typically 0.6 to 1.1 eV too narrow, and can close."], "caution": "Some of these results are doubtful; see the notes after them.", "structure": {"cell": {"a": 6.496, "b": 8.171, "c": 15.028, "alpha": 95.62, "beta": 101.7, "gamma": 101.66}, "sites": [["Ag", "2i", 0.0384, 0.3491, 0.751], ["C", "2i", 0.0653, 0.7352, 0.5571], ["C", "2i", 0.0764, 0.6997, 0.466], ["C", "2i", 0.0874, 0.2203, 0.9457], ["C", "2i", 0.0953, 0.1894, 0.4225], ["C", "2i", 0.1895, 0.4063, 0.9671], ["C", "2i", 0.2097, 0.1817, 0.5835], ["C", "2i", 0.2357, 0.147, 0.4944], ["C", "2i", 0.2334, 0.7615, 0.8377], ["C", "2i", 0.248, 0.614, 0.4438], ["C", "2i", 0.2543, 0.6635, 0.9167], ["C", "2i", 0.2828, 0.4786, 0.0577], ["C", "2i", 0.3395, 0.1166, 0.6604], ["C", "2i", 0.3479, 0.7461, 0.0057], ["C", "2i", 0.3641, 0.6515, 0.0774], ["O", "2i", 0.0164, 0.8414, 0.1332], ["O", "2i", 0.1116, 0.1406, 0.0149], ["O", "2i", 0.1513, 0.6963, 0.7586], ["O", "2i", 0.2651, 0.5881, 0.3632], ["O", "2i", 0.2984, 0.1253, 0.7371], ["O", "2i", 0.3028, 0.0881, 0.2489], ["O", "2i", 0.3134, 0.9247, 0.8635], ["O", "2i", 0.3657, 0.5749, 0.514], ["O", "2i", 0.4651, 0.4169, 0.2601], ["O", "2i", 0.4859, 0.0458, 0.637], ["N", "2i", 0.059, 0.2602, 0.6037], ["N", "2i", 0.1769, 0.4961, 0.8972], ["H", "1a", 0, 0, 0], ["H", "1h", 0.5, 0.5, 0.5], ["H", "2i", 0.1096, 0.1629, 0.3523], ["H", "2i", 0.181, 0.7027, 0.6107], ["H", "2i", 0.2019, 0.0243, 0.1932], ["H", "2i", 0.2904, 0.4005, 0.1116], ["H", "2i", 0.3024, 0.988, 0.8097], ["H", "2i", 0.3614, 0.085, 0.482], ["H", "2i", 0.3547, 0.2086, 0.2443], ["H", "2i", 0.4093, 0.4776, 0.3063], ["H", "2i", 0.4049, 0.8818, 0.0179], ["H", "2i", 0.4379, 0.7111, 0.1474], ["H", "2i", 0.381, 0.5661, 0.7166], ["H", "2i", 0.4296, 1.0071, 0.3094]], "relaxed_in": "r²SCAN+rVV10", "starting_structure": "a measured one from the Crystallography Open Database"}, "values": {"electron_mass_mₑ": 8.2, "electron_masses_by_direction_mₑ": {"along b": 2.8, "at 20° from the normal to the bc plane": "over 50", "along [10−1]": "over 50"}, "electron_density_of_states_mass_mₑ": 9.0, "effective_density_of_conduction_states_at_300_K_per_cm3": 6.8e+20, "conduction_bottom_at": "zone-boundary point k = (−0.5, 0.5, 0.5)", "distance_to_the_next_conduction_band_eV": 0.05, "hole_mass_mₑ": "over 50", "hole_masses_by_direction_mₑ": {"at 6° from [01−1]": "over 50", "at 26° from the normal to the ac plane": "over 50", "at 4° from a": "over 50"}, "hole_density_of_states_mass_mₑ": 18, "effective_density_of_valence_states_at_300_K_per_cm3": 2e+21, "valence_top_at": "zone-boundary point k = (0.5, −0.5, 0)", "distance_to_the_next_valence_band_eV": 0.0}, "ground_state": {"method": "r²SCAN+rVV10", "program": "dft", "energy_above_hull_meV_per_atom": 177, "magnetic_order": "none"}, "notes_on_the_results": {"notes": ["The conduction band comes within 0.02 eV of its bottom at the zone-boundary point k = (0.5, −0.5, 0) too.", "Electrons, whose edge lies at the zone-boundary point k = (−0.5, 0.5, 0.5): 2.80 mₑ along b, 190 at 20° from the normal to the bc plane and 210 along [10−1], with a harmonic mean of 8.18. Their band comes within 0.02 eV of that edge at the zone-boundary point k = (0.5, −0.5, 0), where the gap counts as direct. Their density-of-states mass, with all bands and valleys, is 9.03 mₑ. At the edge's own wavevector, the next band lies 0.13 eV higher. Among the states within 0.1 eV of the edge, that vertical distance falls to about 0.05 eV.", "Holes, whose edge lies at the zone-boundary point k = (0.5, −0.5, 0): 55 mₑ at 6° from [01−1], 120 at 26° from the normal to the ac plane and 180 at 4° from a, with a harmonic mean of 92. Their density-of-states mass, with all bands and valleys, is 18.3 mₑ. At the edge's own wavevector, the next band lies 0.06 eV lower. Among the states within 0.1 eV of the edge, that vertical distance falls to zero.", "The remaining notes are on the crystal's structure and ground state.", "Its volume ends 7% smaller and its cell's a ends 6% shorter than in the measured structure from which it began. The calculation leaves out thermal and zero-point expansion."], "on_the_method": {"known_error": "We have no test on bands as narrow as its electrons' and holes', whose masses depend strongly on the functional, and whose real carriers often hop as small polarons."}}, "run_times": {"this_property": ["r²SCAN+rVV10 single point with band energies, 5 runs (80 atoms, 18 k-points): from 11 s (bands at 1 k-point) to 2.1 min (bands at 320 k-points) on 16 vCPUs (AMD EPYC), summing to 5.5 min.", "BoltzTraP2, band interpolation and Boltzmann transport (80 atoms, 10 bands, 249 irreducible k-points): 4 s on 4 vCPUs (Intel Xeon).", "Together these used 88 vCPU-minutes."]}}